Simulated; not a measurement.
{"material": "PdCoO₂ on CdTe(001)", "family": "semiconductors under one contact", "design": {"semiconductor": "CdTe", "face": "(001)", "contact": "PdCoO2"}, "name": "PdCoO₂ on CdTe(001)", "semiconductor": "CdTe", "semiconductor_face": "(001)", "contact": "PdCoO2", "contact_structure": "delafossite", "contact_space_group": "R-3m", "spin": "none, so any magnetic order is left out", "terminating_element": null, "segregated_element": null, "method": "Periodic cells of alternating semiconductor and contact, each with two interfaces and its own orientation of the contact, which takes the strain. The learned potential PET-MAD chose each cell's endings and arrangement. Our DFT code then relaxed all but the semiconductor's middle in r²SCAN (PAW, 480 eV). A barrier joins r²SCAN's Fermi level to the bulk's HSE06 band edges through the electrostatic potential in that middle, with spin–orbit coupling in the valence edge. It and the interface energy are means of the cell's two interfaces. The interface energy is against the bulk semiconductor and the strained contact, whose strain energy is the learned potential's, at the chemical potentials given, which are in the middle of any range that is left free, and against the pure element for any added atoms. That with no reservoir has each cell at the potentials that favour it least, of those that the two crystals allow. A relaxation has settled once its forces are under 0.12 eV/Å and the next step promises under 0.03 eV, or once they are under 0.35 eV/Å and two steps have gained under 0.03 eV.", "check_against_measurements": {"summary": "The calculated electron barriers were compared with 84 published values, for cleanly laid metals and a few silicides on 16 semiconductors, and their difference between two semiconductors under one contact was 0.42 eV off (root mean square), or 0.38 eV without two partly finished cases. Diamond, SiC, GaN and ZnO were then set aside, as their barriers had been 0.6 to 1.2 eV off in separate checks of changing the contact, and on the other eleven it was 0.30 eV off, against 0.58 eV for predicting none, with barriers that were 0.16 eV too low on average, and nearly 0.4 eV on ZnS, ZnTe and CdTe. The difference between two contacts on one III–V crystal was worse than predicting none, and so was that between two nitrides or other such compounds on Si or Ge. On Ge, counting a later comparison, six of the seven contacts that were calculated under 0.35 eV measure 0.49 to 0.60. The ordered alloys, InAs, GaSb, AlSb, AlP, BP, BAs, BeTe, CdSe, the polar faces of CdS, compound contacts on any of these but Si and Ge, hole barriers, interface energies and the effect of changing the face are unchecked.", "properties": {"electron barrier": {"bar": "missed, with an error in a change of 0.42 eV, against a bar of 0.40 and 1.50 for predicting no change, once two partly finished cases are counted", "least_change_taken_as_resolved": "0.45 eV"}}, "failed": {"a barrier's change between two contacts on one III–V crystal": "an error in a change of 0.22 eV, against a bar of 0.40 and 0.17 for predicting no change", "a barrier's change between two nitrides or other such compounds on Si or Ge": "an error in a change of 0.36 eV, against a bar of 0.40 and 0.26 for predicting no change"}}, "notes": ["every interface is clean and at 0 K; the search lets the outer 3 to 4 Å of each crystal mix, which for a reactive metal can take up most or all of the contact, as that may be only 11 Å thick", "the search is short and can miss the lowest arrangement, and the barriers have no image lowering or band bending", "the k-mesh is shifted to leave out the zone's centre, so states at a band's very edge aren't sampled; a negative barrier means that the Fermi level lies in the band, and its size is rough", "VASP supplied the band edges' small steps from the k-mesh to the true extrema, and the spin–orbit shift"], "caution": "Some of these results are doubtful; see the notes after them.", "electron_barrier_eV": 1.11, "hole_barrier_eV": 0.13, "hse06_band_gap_eV": 1.24, "interface_energy_J_per_m2": -1.12, "interface_energy_with_no_reservoir_J_per_m2": 0.69, "values_are": "means over the cells", "cells_without_a_result": 0, "barrier_standard_error_eV": 0.14, "barrier_standard_error_is": "from the 0.14 eV by which such a contact's cells usually scatter", "chemical_potentials_against_the_elements_eV": {"Cd": -0.57, "Te": -0.57, "Pd": -1.44, "Co": -1.44, "O": -0.72}, "cells": [{"contact_face": "(0001)", "contact_strains_percent": [3.8, -0.1], "area_angstrom2": 107.6, "formula": "Cd45Co45O90Pd30Te40", "electron_barrier_eV": 1.11, "hole_barrier_eV": 0.13, "interface_energy_J_per_m2": -1.12, "k_mesh": [4, 4, 1], "largest_force_eV_per_angstrom": 0.033, "relaxation_settled": true, "thickest_mixed_layer_angstrom": 0.0, "contact_atoms": 165, "contact_atoms_over_3.6_angstrom_from_the_semiconductors": 112, "structure_from_the_learned_potential": {"lattice_angstrom": [[4.639, 9.278, 0.0], [-9.278, 4.639, 0.0], [-4.441, -0.859, 43.355]], "species": ["O", "O", "O", "O", "O", "O", "O", "O", "O", "O", "O", "O", "O", "O", "O", "Co", "Co", "Co", "Co", "Co", "Co", "Co", "Co", "Co", "Co", "Co", "Co", "Co", "Co", "Co", "O", "O", "O", "O", "O", "O", "O", "O", "O", "O", "O", "O", "O", "O", "O", "Cd", "Cd", "Cd", "Cd", "Cd", "Te", "Te", "Te", "Te", "Te", "Cd", "Cd", "Cd", "Cd", "Cd", "Te", "Te", "Te", "Te", "Te", "Cd", "Cd", "Cd", "Cd", "Cd", "Te", "Te", "Te", "Te", "Te", "Cd", "Cd", "Cd", "Cd", "Cd", "Te", "Te", "Te", "Te", "Te", "Cd", "Cd", "Cd", "Cd", "Cd", "Te", "Te", "Te", "Te", "Te", "Cd", "Cd", "Cd", "Cd", "Cd", "Te", "Te", "Te", "Te", "Te", "Cd", "Cd", "Cd", "Cd", "Cd", "Te", "Te", "Te", "Te", "Te", "Cd", "Cd", "Cd", "Cd", "Cd", "Te", "Te", "Te", "Te", "Te", "Cd", "Cd", "Cd", "Cd", "Cd", "O", "O", "O", "O", "O", "O", "O", "O", "O", "O", "O", "O", "O", "O", "O", "Co", "Co", "Co", "Co", "Co", "Co", "Co", "Co", "Co", "Co", "Co", "Co", "Co", "Co", "Co", "O", "O", "O", "O", "O", "O", "O", "O", "O", "O", "O", "O", "O", "O", "O", "Pd", "Pd", "Pd", "Pd", "Pd", "Pd", "Pd", "Pd", "Pd", "Pd", "Pd", "Pd", "Pd", "Pd", "Pd", "O", "O", "O", "O", "O", "O", "O", "O", "O", "O", "O", "O", "O", "O", "O", "Co", "Co", "Co", "Co", "Co", "Co", "Co", "Co", "Co", "Co", "Co", "Co", "Co", "Co", "Co", "O", "O", "O", "O", "O", "O", "O", "O", "O", "O", "O", "O", "O", "O", "O", "Pd", "Pd", "Pd", "Pd", "Pd", "Pd", "Pd", "Pd", "Pd", "Pd", "Pd", "Pd", "Pd", "Pd", "Pd"], "cartesian_positions_angstrom": [[-1.287, 3.834, -16.776], [-1.917, 1.005, -16.774], [-2.226, 11.233, -16.771], [2.11, 7.527, -16.769], [-5.614, 7.546, -16.774], [-4.107, 2.903, -16.773], [-6.232, 4.732, -16.772], [0.829, 1.955, -16.774], [-5.01, 10.301, -16.762], [1.48, 4.723, -16.762], [-4.391, 13.101, -16.761], [-2.828, 8.44, -16.745], [-0.698, 6.608, -16.747], [-0.06, 9.371, -16.743], [-3.483, 5.656, -16.737], [-2.445, 2.595, -15.908], [-6.78, 6.298, -15.895], [0.948, 6.289, -15.845], [-2.747, 12.811, -15.846], [-5.527, 11.874, -15.841], [-0.586, 10.944, -15.835], [-3.368, 10.002, -15.83], [1.592, 9.08, -15.816], [-4.002, 7.239, -15.814], [-1.815, 5.363, -15.813], [-6.133, 9.083, -15.815], [0.329, 3.529, -15.816], [-0.277, 0.731, -15.808], [-1.192, 8.167, -15.792], [-4.609, 4.449, -15.79], [-0.176, 5.081, -14.917], [-7.891, 5.105, -14.924], [-7.289, 7.839, -14.922], [2.603, 6.031, -14.915], [-4.5, 8.785, -14.909], [-2.947, 4.115, -14.903], [1.086, 10.674, -14.904], [-2.346, 6.93, -14.881], [-0.828, 2.298, -14.892], [-1.724, 9.756, -14.881], [-3.85, 11.572, -14.882], [3.212, 8.754, -14.882], [-5.162, 6.043, -14.876], [-5.769, 3.189, -14.873], [0.49, 7.836, -14.852], [-2.311, 11.413, -13.211], [-2.357, 2.44, -13.186], [2.126, 7.271, -13.166], [-6.728, 6.735, -13.109], [-2.314, 6.964, -12.767], [-6.944, 9.305, -11.656], [-6.914, 4.5, -11.494], [2.298, 9.427, -11.444], [-2.291, 4.585, -11.369], [-2.334, 9.318, -11.34], [0.169, 4.603, -9.889], [-4.797, 9.308, -9.863], [-9.242, 4.652, -9.869], [-4.658, 4.624, -9.782], [0.031, 9.296, -9.749], [0.013, 6.921, -8.215], [-4.639, 6.985, -8.214], [-4.659, 11.619, -8.213], [0.035, 2.314, -8.208], [0.003, 11.607, -8.127], [2.314, 6.962, -6.56], [-2.272, 2.32, -6.556], [-2.311, 6.958, -6.576], [-2.357, 11.596, -6.555], [-6.934, 6.954, -6.558], [2.32, 9.278, -4.92], [-2.32, 4.639, -4.92], [-2.32, 9.278, -4.92], [-6.959, 4.639, -4.92], [-6.959, 9.278, -4.92], [-4.639, 9.278, -3.28], [0.0, 0.0, -3.28], [0.0, 4.639, -3.28], [0.0, 9.278, -3.28], [-4.639, 4.639, -3.28], [-4.639, 11.598, -1.64], [0.0, 2.32, -1.64], [0.0, 6.959, -1.64], [0.0, 11.598, -1.64], [-4.639, 6.959, -1.64], [-2.32, 6.959, 0.0], [-2.32, 11.598, 0.0], [-6.959, 6.959, 0.0], [2.32, 6.959, 0.0], [-2.32, 2.32, 0.0], [-2.32, 9.278, 1.64], [-6.959, 4.639, 1.64], [-6.959, 9.278, 1.64], [2.32, 9.278, 1.64], [-2.32, 4.639, 1.64], [0.0, 4.639, 3.28], [0.0, 9.278, 3.28], [-4.639, 4.639, 3.28], [-4.639, 9.278, 3.28], [0.0, 0.0, 3.28], [0.0, 6.959, 4.92], [0.0, 11.598, 4.92], [-4.639, 6.959, 4.92], [-4.639, 11.598, 4.92], [0.0, 2.32, 4.92], [-6.958, 6.973, 6.554], [2.324, 6.986, 6.561], [-2.318, 2.308, 6.574], [-2.321, 6.93, 6.56], [-2.317, 11.58, 6.552], [-2.355, 9.263, 8.177], [-6.97, 4.636, 8.168], [-6.943, 9.293, 8.178], [-2.362, 4.63, 8.221], [2.34, 9.277, 8.235], [0.006, 4.673, 9.773], [-0.031, 9.245, 9.785], [-4.704, 4.686, 9.856], [-4.647, 9.309, 9.857], [-4.59, 13.827, 9.866], [0.091, 2.34, 11.399], [-0.107, 11.566, 11.42], [-0.051, 6.951, 11.458], [-4.652, 6.99, 11.498], [-4.675, 11.566, 11.544], [-2.312, 2.298, 12.742], [-6.974, 7.326, 13.127], [-2.329, 6.73, 13.154], [-2.319, 11.149, 13.168], [2.201, 7.162, 13.171], [1.615, 8.76, 14.82], [-3.316, 9.761, 14.832], [-1.833, 5.118, 14.847], [1.014, 6.034, 14.849], [-6.168, 8.76, 14.859], [-0.63, 10.662, 14.853], [-2.418, 2.31, 14.856], [-2.728, 12.497, 14.881], [0.396, 3.214, 14.886], [-3.931, 6.933, 14.889], [-5.565, 11.582, 14.884], [-1.228, 7.856, 14.886], [-6.758, 6.029, 14.898], [-0.271, 0.45, 14.895], [-4.591, 4.158, 14.898], [-0.156, 4.788, 15.768], [-4.489, 8.498, 15.775], [1.061, 10.348, 15.761], [-7.915, 4.791, 15.791], [-2.959, 3.872, 15.789], [-5.098, 5.707, 15.798], [0.456, 7.569, 15.795], [-0.766, 2.003, 15.795], [-1.717, 9.433, 15.809], [-3.88, 11.284, 15.813], [3.241, 8.514, 15.812], [-5.72, 2.947, 15.817], [2.613, 5.706, 15.823], [-7.28, 7.571, 15.877], [-2.328, 6.644, 15.884], [-1.29, 3.588, 16.716], [-0.06, 9.139, 16.719], [-4.07, 2.624, 16.722], [-5.013, 10.049, 16.73], [2.696, 10.077, 16.723], [-6.251, 4.512, 16.741], [-5.594, 7.288, 16.747], [-4.395, 12.85, 16.741], [-0.658, 6.346, 16.745], [2.092, 7.277, 16.745], [1.461, 4.504, 16.753], [-2.241, 10.993, 16.749], [-2.863, 8.229, 16.754], [-3.477, 5.4, 16.756], [0.847, 1.69, 16.756], [2.095, 7.269, 18.728], [1.471, 4.489, 18.736], [0.853, 1.692, 18.738], [-4.395, 12.841, 18.728], [-0.061, 9.132, 18.713], [-0.67, 6.344, 18.73], [-1.291, 3.573, 18.712], [2.707, 10.061, 18.715], [-2.238, 10.984, 18.731], [-2.858, 8.208, 18.736], [-3.474, 5.4, 18.738], [-4.079, 2.625, 18.716], [-5.014, 10.049, 18.723], [-5.61, 7.279, 18.734], [-6.249, 4.496, 18.728], [2.1, 7.265, 20.728], [1.484, 4.48, 20.736], [0.866, 1.699, 20.737], [-4.395, 12.833, 20.73], [-0.066, 9.122, 20.72], [-0.683, 6.339, 20.731], [-1.299, 3.556, 20.722], [2.72, 10.05, 20.72], [-2.232, 10.979, 20.73], [-2.849, 8.192, 20.736], [-3.467, 5.412, 20.736], [-4.086, 2.629, 20.721], [-5.015, 10.048, 20.73], [-5.632, 7.265, 20.738], [-6.251, 4.485, 20.733], [-5.535, 11.611, 21.664], [-6.152, 8.827, 21.672], [-6.771, 6.044, 21.675], [-2.752, 12.54, 21.667], [1.579, 8.829, 21.659], [0.961, 6.044, 21.667], [0.342, 3.261, 21.668], [-0.277, 0.477, 21.665], [-0.586, 10.684, 21.658], [-1.204, 7.9, 21.664], [-1.822, 5.116, 21.666], [-2.441, 2.334, 21.657], [-3.37, 9.755, 21.667], [-3.988, 6.972, 21.674], [-4.606, 4.188, 21.666], [-3.889, 11.318, 22.599], [-4.506, 8.536, 22.61], [-5.125, 5.749, 22.611], [-5.744, 2.967, 22.597], [3.222, 8.537, 22.596], [2.606, 5.752, 22.602], [-7.291, 7.607, 22.612], [-7.912, 4.822, 22.611], [1.06, 10.392, 22.592], [0.443, 7.609, 22.6], [-0.177, 4.824, 22.602], [-0.799, 2.04, 22.597], [-1.723, 9.464, 22.597], [-2.339, 6.678, 22.603], [-2.96, 3.893, 22.6], [0.445, 7.604, 24.603], [-0.176, 4.812, 24.605], [-0.785, 2.046, 24.596], [3.232, 8.526, 24.597], [-1.722, 9.444, 24.598], [-2.334, 6.673, 24.602], [-2.963, 3.878, 24.604], [1.042, 10.379, 24.595], [-3.9, 11.319, 24.598], [-4.506, 8.52, 24.617], [-5.131, 5.749, 24.614], [-5.735, 2.973, 24.594], [2.609, 5.742, 24.601], [-7.279, 7.594, 24.616], [-7.921, 4.806, 24.62]]}, "structure_relaxed_in_r2scan": {"lattice_angstrom": [[4.639, 9.278, 0.0], [-9.278, 4.639, 0.0], [-4.438, -0.862, 43.37]], "species": ["O", "O", "O", "O", "O", "O", "O", "O", "O", "O", "O", "O", "O", "O", "O", "Co", "Co", "Co", "Co", "Co", "Co", "Co", "Co", "Co", "Co", "Co", "Co", "Co", "Co", "Co", "O", "O", "O", "O", "O", "O", "O", "O", "O", "O", "O", "O", "O", "O", "O", "Cd", "Cd", "Cd", "Cd", "Cd", "Te", "Te", "Te", "Te", "Te", "Cd", "Cd", "Cd", "Cd", "Cd", "Te", "Te", "Te", "Te", "Te", "Cd", "Cd", "Cd", "Cd", "Cd", "Te", "Te", "Te", "Te", "Te", "Cd", "Cd", "Cd", "Cd", "Cd", "Te", "Te", "Te", "Te", "Te", "Cd", "Cd", "Cd", "Cd", "Cd", "Te", "Te", "Te", "Te", "Te", "Cd", "Cd", "Cd", "Cd", "Cd", "Te", "Te", "Te", "Te", "Te", "Cd", "Cd", "Cd", "Cd", "Cd", "Te", "Te", "Te", "Te", "Te", "Cd", "Cd", "Cd", "Cd", "Cd", "Te", "Te", "Te", "Te", "Te", "Cd", "Cd", "Cd", "Cd", "Cd", "O", "O", "O", "O", "O", "O", "O", "O", "O", "O", "O", "O", "O", "O", "O", "Co", "Co", "Co", "Co", "Co", "Co", "Co", "Co", "Co", "Co", "Co", "Co", "Co", "Co", "Co", "O", "O", "O", "O", "O", "O", "O", "O", "O", "O", "O", "O", "O", "O", "O", "Pd", "Pd", "Pd", "Pd", "Pd", "Pd", "Pd", "Pd", "Pd", "Pd", "Pd", "Pd", "Pd", "Pd", "Pd", "O", "O", "O", "O", "O", "O", "O", "O", "O", "O", "O", "O", "O", "O", "O", "Co", "Co", "Co", "Co", "Co", "Co", "Co", "Co", "Co", "Co", "Co", "Co", "Co", "Co", "Co", "O", "O", "O", "O", "O", "O", "O", "O", "O", "O", "O", "O", "O", "O", "O", "Pd", "Pd", "Pd", "Pd", "Pd", "Pd", "Pd", "Pd", "Pd", "Pd", "Pd", "Pd", "Pd", "Pd", "Pd"], "cartesian_positions_angstrom": [[-1.292, 3.829, -16.791], [-1.92, 1.011, -16.79], [-2.227, 11.234, -16.786], [2.108, 7.527, -16.784], [-5.62, 7.542, -16.787], [-4.104, 2.906, -16.785], [-6.236, 4.736, -16.784], [0.832, 1.956, -16.787], [-5.01, 10.301, -16.777], [1.478, 4.726, -16.776], [-4.392, 13.102, -16.777], [-2.828, 8.442, -16.76], [-0.696, 6.611, -16.761], [-0.06, 9.37, -16.757], [-3.486, 5.657, -16.75], [-2.447, 2.594, -15.912], [-6.783, 6.296, -15.899], [0.949, 6.29, -15.856], [-2.748, 12.81, -15.859], [-5.527, 11.874, -15.855], [-0.585, 10.944, -15.85], [-3.367, 10.002, -15.842], [1.594, 9.08, -15.831], [-4.007, 7.24, -15.826], [-1.815, 5.36, -15.826], [-6.133, 9.082, -15.828], [0.327, 3.528, -15.827], [-0.278, 0.729, -15.821], [-1.189, 8.169, -15.801], [-4.61, 4.448, -15.799], [-0.176, 5.082, -14.917], [-7.893, 5.101, -14.922], [-7.287, 7.834, -14.918], [2.604, 6.032, -14.916], [-4.503, 8.785, -14.906], [-2.947, 4.108, -14.897], [1.088, 10.674, -14.901], [-2.344, 6.928, -14.884], [-0.836, 2.296, -14.892], [-1.727, 9.758, -14.882], [-3.851, 11.571, -14.888], [3.212, 8.75, -14.886], [-5.169, 6.042, -14.868], [-5.776, 3.185, -14.879], [0.492, 7.832, -14.852], [-2.313, 11.424, -13.206], [-2.351, 2.428, -13.183], [2.12, 7.275, -13.164], [-6.699, 6.75, -13.102], [-2.309, 6.954, -12.773], [-6.943, 9.314, -11.656], [-6.919, 4.501, -11.494], [2.297, 9.424, -11.433], [-2.291, 4.584, -11.361], [-2.338, 9.315, -11.345], [0.166, 4.607, -9.874], [-4.795, 9.309, -9.852], [-9.242, 4.647, -9.858], [-4.666, 4.623, -9.778], [0.024, 9.293, -9.744], [0.012, 6.922, -8.204], [-4.644, 6.982, -8.208], [-4.655, 11.615, -8.202], [0.032, 2.314, -8.202], [0.002, 11.606, -8.126], [2.315, 6.963, -6.554], [-2.279, 2.322, -6.552], [-2.317, 6.958, -6.57], [-2.351, 11.596, -6.548], [-6.942, 6.955, -6.552], [2.32, 9.278, -4.92], [-2.32, 4.639, -4.92], [-2.32, 9.278, -4.92], [-6.959, 4.639, -4.92], [-6.959, 9.278, -4.92], [-4.639, 9.278, -3.28], [0.0, 0.0, -3.28], [0.0, 4.639, -3.28], [0.0, 9.278, -3.28], [-4.639, 4.639, -3.28], [-4.639, 11.598, -1.64], [0.0, 2.32, -1.64], [0.0, 6.959, -1.64], [0.0, 11.598, -1.64], [-4.639, 6.959, -1.64], [-2.32, 6.959, 0.0], [-2.32, 11.598, 0.0], [-6.959, 6.959, 0.0], [2.32, 6.959, 0.0], [-2.32, 2.32, 0.0], [-2.32, 9.278, 1.64], [-6.959, 4.639, 1.64], [-6.959, 9.278, 1.64], [2.32, 9.278, 1.64], [-2.32, 4.639, 1.64], [0.0, 4.639, 3.28], [0.0, 9.278, 3.28], [-4.639, 4.639, 3.28], [-4.639, 9.278, 3.28], [0.0, 0.0, 3.28], [0.0, 6.959, 4.92], [0.0, 11.598, 4.92], [-4.639, 6.959, 4.92], [-4.639, 11.598, 4.92], [0.0, 2.32, 4.92], [-6.96, 6.966, 6.547], [2.322, 6.978, 6.554], [-2.319, 2.311, 6.566], [-2.323, 6.94, 6.555], [-2.318, 11.586, 6.545], [-2.347, 9.272, 8.168], [-6.97, 4.635, 8.164], [-6.946, 9.285, 8.168], [-2.359, 4.632, 8.206], [2.348, 9.275, 8.218], [0.004, 4.674, 9.766], [-0.021, 9.249, 9.771], [-4.698, 4.683, 9.84], [-4.647, 9.305, 9.838], [-4.592, 13.831, 9.86], [0.095, 2.342, 11.401], [-0.098, 11.569, 11.414], [-0.041, 6.957, 11.446], [-4.633, 6.987, 11.483], [-4.678, 11.564, 11.538], [-2.308, 2.309, 12.748], [-6.946, 7.343, 13.111], [-2.319, 6.74, 13.146], [-2.327, 11.153, 13.15], [2.202, 7.16, 13.161], [1.617, 8.76, 14.822], [-3.314, 9.764, 14.833], [-1.834, 5.126, 14.839], [1.017, 6.035, 14.852], [-6.174, 8.762, 14.852], [-0.632, 10.663, 14.854], [-2.419, 2.309, 14.859], [-2.729, 12.496, 14.881], [0.394, 3.217, 14.88], [-3.93, 6.933, 14.885], [-5.563, 11.584, 14.886], [-1.23, 7.855, 14.88], [-6.761, 6.035, 14.887], [-0.275, 0.45, 14.894], [-4.597, 4.158, 14.897], [-0.156, 4.79, 15.776], [-4.489, 8.499, 15.783], [1.058, 10.345, 15.769], [-7.916, 4.792, 15.798], [-2.961, 3.875, 15.796], [-5.099, 5.708, 15.807], [0.456, 7.567, 15.805], [-0.764, 2.004, 15.805], [-1.719, 9.434, 15.82], [-3.88, 11.283, 15.821], [3.239, 8.512, 15.822], [-5.722, 2.945, 15.825], [2.612, 5.706, 15.832], [-7.282, 7.572, 15.876], [-2.328, 6.645, 15.885], [-1.292, 3.587, 16.725], [-0.06, 9.137, 16.729], [-4.074, 2.621, 16.732], [-5.013, 10.048, 16.739], [2.695, 10.073, 16.733], [-6.253, 4.509, 16.749], [-5.603, 7.288, 16.757], [-4.397, 12.847, 16.751], [-0.664, 6.345, 16.753], [2.091, 7.276, 16.755], [1.46, 4.498, 16.76], [-2.242, 10.993, 16.757], [-2.865, 8.223, 16.763], [-3.476, 5.403, 16.765], [0.851, 1.694, 16.764], [2.094, 7.27, 18.733], [1.47, 4.488, 18.739], [0.853, 1.692, 18.742], [-4.394, 12.843, 18.732], [-0.06, 9.133, 18.718], [-0.671, 6.344, 18.733], [-1.292, 3.574, 18.716], [2.706, 10.06, 18.72], [-2.239, 10.984, 18.734], [-2.858, 8.208, 18.739], [-3.476, 5.4, 18.742], [-4.08, 2.625, 18.72], [-5.013, 10.049, 18.726], [-5.611, 7.28, 18.738], [-6.249, 4.497, 18.732], [2.1, 7.266, 20.732], [1.484, 4.481, 20.738], [0.866, 1.699, 20.74], [-4.394, 12.835, 20.733], [-0.066, 9.122, 20.723], [-0.683, 6.339, 20.733], [-1.299, 3.557, 20.724], [2.72, 10.05, 20.724], [-2.232, 10.979, 20.733], [-2.849, 8.193, 20.738], [-3.467, 5.412, 20.739], [-4.086, 2.63, 20.723], [-5.015, 10.048, 20.732], [-5.631, 7.265, 20.741], [-6.251, 4.486, 20.736], [-5.534, 11.61, 21.668], [-6.151, 8.826, 21.676], [-6.77, 6.043, 21.68], [-2.751, 12.539, 21.672], [1.58, 8.828, 21.664], [0.962, 6.044, 21.671], [0.343, 3.26, 21.673], [-0.276, 0.477, 21.671], [-0.585, 10.683, 21.663], [-1.203, 7.9, 21.668], [-1.821, 5.115, 21.67], [-2.44, 2.333, 21.662], [-3.369, 9.755, 21.671], [-3.987, 6.971, 21.679], [-4.605, 4.188, 21.671], [-3.89, 11.315, 22.606], [-4.506, 8.533, 22.617], [-5.125, 5.746, 22.618], [-5.743, 2.964, 22.603], [3.222, 8.533, 22.604], [2.606, 5.749, 22.607], [-7.29, 7.604, 22.618], [-7.911, 4.819, 22.619], [1.06, 10.388, 22.599], [0.443, 7.606, 22.606], [-0.177, 4.82, 22.609], [-0.799, 2.038, 22.604], [-1.723, 9.461, 22.603], [-2.339, 6.675, 22.609], [-2.959, 3.89, 22.606], [0.446, 7.604, 24.609], [-0.176, 4.808, 24.611], [-0.783, 2.046, 24.603], [3.234, 8.525, 24.605], [-1.722, 9.443, 24.603], [-2.332, 6.673, 24.608], [-2.963, 3.877, 24.611], [1.043, 10.378, 24.602], [-3.898, 11.319, 24.606], [-4.505, 8.518, 24.623], [-5.129, 5.748, 24.622], [-5.732, 2.973, 24.601], [2.611, 5.741, 24.607], [-7.276, 7.594, 24.623], [-7.921, 4.805, 24.628]]}}], "notes_on_the_results": {"notes": ["a negative interface energy may mean that the two crystals gain by reacting, or may come from where a free chemical potential was put in its range. The barrier is that of the arrangements found, and another search could give a different one", "the search could add or remove atoms at the chemical potentials given, as if from a reservoir, and the interface energy includes what that gained; had the two crystals been their only source, with pure elements left over, the same cells would give 0.69 J/m², or less if those elements reacted in turn", "the calculated gap is 0.2 to 0.4 eV narrower than the measured one"]}, "run_times": ["structure search with the learned potential PET-MAD (250 atoms): 1,367 s on 16 vCPUs (AMD EPYC).", "r²SCAN relaxation in our DFT code (250 atoms): 446 s on 60 vCPUs (Intel Xeon).", "r²SCAN single point in our DFT code (250 atoms): 3,661 s on 60 vCPUs (Intel Xeon)."]}